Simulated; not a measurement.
{"formula": "Zr2SnP", "space_group": "R3m", "property": "relaxed structure and formation energy", "method": {"name": "r²SCAN", "program": "dft", "known_error": "On compounds other than oxides and halides in our tests, it missed measured formation enthalpies by 0.06 eV per atom and volumes by 1.6% on average. Its competing phases and elements may have used any of our builds. Put on one zero, their energies agreed within 0.13 meV per atom in nine of ten, but about one magnetic run in fifty ended in another state."}, "notes": ["A learned potential took the relaxation's first steps, and DFT finished it. No distortion of lower symmetry was looked for, except any that an order of spins or orbitals brings, so the crystal may be unstable against one.", "The values with spin–orbit coupling rest on a further run, with no atom moved. All the others leave it out.", "The hull is built from a list of measured and predicted phases of these elements, in the same method. Most of those were relaxed by a learned potential and then loosely by DFT, which in a few left the potential's cell as it was.", "In our tests the cohesive energies of 22 transition metals missed by 0.4 eV per atom on average, and a compound carries its elements' errors in proportion.", "The states at the Fermi level are averaged over about 0.1 eV.", "A label such as Zr1 counts that element's sites, in the structure's order.", "Our list of phases has no other structure of this formula, so none was compared.", "r²SCAN puts grey tin, the reference for Sn, about 0.1 eV per atom too far below white tin, the metal (against the real difference in Mehl et al., arXiv:2010.07168). So a metal's formation energy can be about 0.1 eV too high for each Sn atom, as our fit to measured intermetallics also finds, with a wide scatter. That changes its energy above the hull only where elemental Sn is a competing phase."], "values": {"formation_energy_eV_per_atom": -1.038, "energy_above_hull_meV_per_atom": 66, "cohesive_energy_eV_per_atom": 5.55, "band_gap_eV": 0.0, "states_at_fermi_level_per_eV_per_atom": 0.46, "unenhanced_sommerfeld_coefficient_mJ_per_K2_per_mol_of_atoms": 1.09, "density_g_per_cm3": 6.5, "volume_Å3_per_atom": 21.22, "magnetic_order": "none", "formation_energy_with_spin_orbit_eV_per_atom": -1.04, "band_gap_with_spin_orbit_eV": 0.0, "states_at_fermi_level_with_spin_orbit_per_eV_per_atom": 0.46, "dimensions_of_bonding": 3, "is_polar": true, "nearest_neighbours_Å": {"Zr–P": 2.56, "Zr–Sn": 3.05}, "neighbours": {"Zr1": "3 P at 2.56 Å, 3 Sn at 3.05 Å and 9 Zr (3 at 3.62 and 6 at 3.63 Å)", "Zr2": "3 P at 2.57 Å, 3 Sn at 3.10 Å and 9 Zr (3 at 3.62 and 6 at 3.63 Å)", "Sn": "6 Zr (3 at 3.05 and 3 at 3.10 Å) and 6 Sn at 3.63 Å", "P": "6 Zr (3 at 2.56 and 3 at 2.57 Å) [PZr₆ octahedron]"}, "lowest_mixture_of_other_formulas": [{"formula": "Zr5Sn3P", "space_group": "P6_3/mcm", "share_of_atoms": 0.45, "formation_energy_eV_per_atom": -0.925, "structure_is_from": "the Materials Project"}, {"formula": "ZrP", "space_group": "P6_3/mmc", "share_of_atoms": 0.4, "formation_energy_eV_per_atom": -1.557, "structure_is_from": "the Materials Project"}, {"formula": "ZrSn2", "space_group": "Fddd", "share_of_atoms": 0.15, "formation_energy_eV_per_atom": -0.434, "structure_is_from": "the Materials Project"}], "energy_above_that_mixture_meV_per_atom": 66}, "structure": {"cell": {"a": 3.626, "c": 22.366}, "sites": [["Zr", "3a", 0, 0, 0], ["Zr", "3a", 0, 0, 0.2013], ["Sn", "3a", 0, 0, 0.4326], ["P", "3a", 0, 0, 0.6009]], "relaxed_in": "r²SCAN", "before_relaxation": {"source": "a calculated one from the Alexandria database", "space_group": "R3m", "cell": {"a": 3.621, "c": 22.553}, "sites": [["Zr", "3a", 0, 0, 0], ["Zr", "3a", 0, 0, 0.2012], ["Sn", "3a", 0, 0, 0.4328], ["P", "3a", 0, 0, 0.6008]]}}, "notes_on_the_results": {"notes": ["Through its 3 P, each Zr shares edges with 3 Zr, and corners with 9 Zr (Zr–P–Zr 90 to 180°). That count leaves out Sn.", "The formation energy is relative to ω-Zr (lower in r²SCAN than its usual form), grey Sn and black P (measured enthalpies usually start from red P or else from white P, which lies higher).", "No lower state came from starting with parallel spins."]}, "run_times": {"relaxation_and_ground_state": ["The learned potential PET-MAD, first guess at the structure, which DFT may not use (4 atoms): 14 s on 4 vCPUs (AMD EPYC).", "r²SCAN single point, 4 runs (4 atoms): from 7 s (108 k-points, spin-polarised) to 11 s (400 k-points, spin-polarised, light settings) on 4 vCPUs (AMD EPYC), summing to 35 s.", "r²SCAN relaxation (4 atoms, 500 k-points, 5 steps): 12 s on 4 vCPUs (AMD EPYC).", "r²SCAN relaxation (4 atoms, 2,700 k-points, 5 steps): 15 s on 16 vCPUs (AMD EPYC).", "r²SCAN single point with band energies (4 atoms, 578 k-points, bands at 267 k-points): 17 s on 4 vCPUs (AMD EPYC).", "r²SCAN single point with density of states (4 atoms, 2,000 k-points): 22 s on 4 vCPUs (AMD EPYC).", "r²SCAN+SOC single point with density of states (4 atoms, 2,000 k-points): 19 s on 16 vCPUs (AMD EPYC).", "Together these used 16 vCPU-minutes."]}}